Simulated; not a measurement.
{"formula": "Hf2Sn", "space_group": "Cmmm", "property": "Bader charges", "method": {"name": "r²SCAN, with Bader's analysis of the density", "program": "our DFT code", "known_error": "In our tests on over 100 crystals, our DFT code's and VASP's mean charges of an element differed by 0.01 e in the median, and by about 0.3 e at most, in perchlorates, where our DFT code's match a calculation with all the electrons."}, "notes": ["Sites are numbered by element in the order of the structure's list, and are given only where an element's atoms differ by 0.05 e or more.", "A Bader charge is not an oxidation state: in a salt it's usually smaller, and in an alloy it also counts how the atoms share the space.", "Our own script averages the atoms' charges, and gives any maximum of the density on a bond between two like atoms of a non-metal or metalloid to those atoms.", "Electrons between the atoms, as in an electride, count as an atom's unless the density has a maximum there.", "The values leave out spin–orbit coupling."], "values": {"mean_charges_e": {"Hf": 0.69, "Sn": -1.38}, "charges_of_unlike_sites_e": {"Hf1": 0.63, "Hf2": 0.58, "Hf3": 0.78}, "mean_basin_volumes_Å3": {"Hf": 18.6, "Sn": 27.4}}, "structure": {"cell": {"a": 4.479, "b": 14.177, "c": 4.065}, "sites": [["Hf", "2a", 0, 0, 0], ["Hf", "2c", 0.5, 0, 0.5], ["Hf", "4i", 0, 0.3279, 0], ["Sn", "4j", 0, 0.1552, 0.5]], "relaxed_in": "r²SCAN", "starting_structure": "a calculated one from the Alexandria database"}, "ground_state": {"method": "r²SCAN", "program": "our DFT code", "energy_above_hull_meV_per_atom": 60, "magnetic_order": "none"}, "notes_on_the_results": {"notes": ["The remaining notes are on the crystal's structure and ground state.", "Another structure of this formula, one from Alexandria in space group Pnma, lies 32 meV per atom below the crystal."]}, "run_times": {"this_property": ["Our DFT code, r²SCAN single point with Bader charges (6 atoms, 672 k-points): 52 s on 4 vCPUs (Intel Xeon)."]}}